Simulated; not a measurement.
{"step": "CH2CHOH* → CH2COH* + H*", "face": "Ni(111)", "about": "Part of a network of reactions for the thermal atomic layer deposition of Ni on itself. The slab was cut from the crystal at rev-vdW-DF2's lattice (a = 3.497 Å), and is 6.1 Å thick, with its lowest 50% of atoms held. It's a magnet in rev-vdW-DF2, with up to 0.7 μB on an atom, and the learned potentials that proposed its structures take no spin. In rev-vdW-DF2's tests of this slab with Cl, CO and an adatom, a finer k-mesh than the energies' moved an energy of adsorption by up to 0.01 eV (0.8%), a wider cell (where the site was the same) by 0.007 eV (0.4%), and more held layers by 0.01 eV (0.6%), where the percentages are of those energies' mean size. r²SCAN+rVV10 makes the clean slab a stronger magnet than rev-vdW-DF2 does (0.81 μB an atom against 0.65), and can stand apart on it: counted from CH₄ and H₂, it puts a C atom 0.48 eV higher, against at most 0.13 on the pure metals without spin.", "method": "Plane-wave PAW DFT in our DFT code. rev-vdW-DF2 made the structures and vibrations, from starts that learned potentials proposed, and r²SCAN+rVV10, optB88-vdW and RPBE are single points on those structures. optB88-vdW is close kin to rev-vdW-DF2, so their agreement shows little, and RPBE has no dispersion, so it binds large fragments too weakly. A star marks what is adsorbed. Each fragment is alone in its cell on a clean face, where a film that grows is crowded and rough. Energies are electronic, with no zero-point energy unless they say so. The slab is Ni64, with its lowest 32 atoms held, in a cell of 0.85 nm² by 22.5 Å, with a dipole correction. Its k-mesh is 2×2 shifted for structures and 3×3 shifted for energies, which are extrapolated from a Gaussian smearing of 0.2 eV. Each energy had a search for lower electronic states. rev-vdW-DF2's also tested for a magnet, and the other methods have spin only where it found one. Wavenumbers are with the slab held still, so by the reduced mass the stretch of a bond to one of its atoms is too low, by up to about half where that atom is much the lighter. Reactants and products are each at their lowest found, and apart, from runs that aren't among those timed here. Free molecules and solids were relaxed in rev-vdW-DF2 too, in cells and meshes of their own, and each method has one cutoff for them and the slab. Atoms count as bonded within 1.22 times the sum of their covalent radii plus 0.1 Å, and hollows of different stacking aren't told apart.", "search": "The learned potential PET-MAD began 18 scans and 40 guesses with the bonds half made, and refined the lowest, which it also tried at 24 other places. Another learned potential climbed from 32 copies of the lowest tops. DFT tried 3 of the lowest paths, and a lower one may exist. Moves between sites and conformers are taken to be faster than the step. One calculator jumped between all these structures, which is the likely cause of any warning on its trajectory's energy.", "known_errors": ["Against 15 barriers of small molecules on Ru, Rh, Ir and NiAl, derived from measurements (three are those of functionals that match molecular beams, one of them RPBE), the mean absolute error was 0.41 eV (46% of the mean size) in rev-vdW-DF2, 0.50 (55%) in r²SCAN+rVV10, 0.35 (39%) in optB88-vdW and 0.16 (18%) in RPBE. On average rev-vdW-DF2 put the 7 from the gas 0.56 eV (77%) too low, the 5 splittings on the surface 0.29 eV (31%) too low and the 3 recombinations 0.28 eV (22%) too high. In rev-vdW-DF2, 29 differences between them of over 0.2 eV (0.87 on average) were 58% off, and 86% had the right sign. So rev-vdW-DF2 missed our pass mark (0.2 eV and 25%, with differences under 50% off and 85% right in sign). RPBE met it. Trends between faces are barely tested. No measured case had a halogen, a precursor or a large ligand, or was on Mo or a silicide.", "A random 162 steps were searched again on PET-MAD alone, about three times as hard and from another seed. In rev-vdW-DF2 its top was over 0.1 eV lower (about 14% of a typical barrier) in 24, and that much higher in 11. Only 10 of the lower ones were converged saddles that lead to the products, and those were at most 0.5 eV lower.", "As a test of the program alone, VASP made r²SCAN+rVV10 single points on the same structures for 1099 steps of smaller fragments without spin. Its barriers differed from our DFT code's by a mean 0.004 eV (0.6% of their mean size), and by at most 0.03."], "outcome": "The top is a saddle that was converged on DFT's forces, with a negative curvature along its mode. DFT relaxations from its two sides gave the structures before and after it. Those could stop at 0.05 eV/Å, so either may be a shelf and no true minimum.", "top_above_the_reactants_eV": {"rev-vdW-DF2": 0.49, "r²SCAN+rVV10": 0.47, "optB88-vdW": 0.57, "RPBE": 0.6, "range": "0.13 eV, 24% of their mean size (0.10 eV without RPBE)"}, "top_above_the_free_molecule_eV": {"rev-vdW-DF2": -0.58, "r²SCAN+rVV10": -0.77, "optB88-vdW": -0.42, "RPBE": 0.51, "range": "1.28 eV, 225% of their mean size (0.35 eV without RPBE)", "signs": "differ, but only by RPBE's"}, "reaction_energy_eV": {"rev-vdW-DF2": -0.11, "r²SCAN+rVV10": -0.1, "optB88-vdW": -0.04, "RPBE": 0.0, "range": "0.11 eV, of values near zero (0.07 eV without RPBE)", "signs": "too near zero to tell"}, "rates": {"about": "By transition-state theory, at kT/h over the highest in free energy of the top and the two sides, with no tunnelling, diffusion or count of equivalent paths. Where two fragments meet, a constant is per site, and is to be multiplied by both coverages. The adsorbate's atoms vibrate harmonically on a rigid slab, with imaginary modes and those under 50 cm⁻¹ raised to that, which understates the entropy of what is loosely bound.", "°C": [200, 300, 400], "forward": {"rev-vdW-DF2_zero_point_change_to_the_top_eV": -0.14, "rev-vdW-DF2_prefactor_over_the_top_at_300_°C_per_s": "4.5e+12", "log10_rate_constant_per_s": {"rev-vdW-DF2": [8.8, 9.5, 10.0], "r²SCAN+rVV10": [9.1, 9.8, 10.2], "optB88-vdW": [8.0, 8.8, 9.5], "RPBE": [7.7, 8.6, 9.3], "range": [1.4, 1.2, 0.9], "range_without_RPBE": [1.1, 1.0, 0.7]}}, "backward": {"rev-vdW-DF2_zero_point_change_to_the_top_eV": -0.01, "rev-vdW-DF2_prefactor_over_the_top_at_300_°C_per_s": "1.1e+13", "log10_rate_constant_per_s": {"rev-vdW-DF2": [6.7, 7.8, 8.7], "r²SCAN+rVV10": [7.1, 8.2, 9.0], "optB88-vdW": [6.6, 7.7, 8.6], "RPBE": [6.8, 7.9, 8.7], "range": [0.5, 0.5, 0.4], "range_without_RPBE": [0.5, 0.5, 0.4]}}, "from_the_gas": {"about": "Of an ideal gas that is trapped at every collision, and then either leaves or takes this step, on 15 sites a nm².", "collisions_per_site_and_s_at_10_Pa": [12000.0, 11000.0, 10000.0], "log10_chance_per_collision": {"rev-vdW-DF2": [0.0, 0.0, -0.1], "r²SCAN+rVV10": [0.0, 0.0, 0.0], "optB88-vdW": [0.0, -0.2, -0.5], "RPBE": [-8.7, -7.9, -7.3], "range": [8.7, 7.9, 7.3], "range_without_RPBE": [0.0, 0.2, 0.5]}}}, "in_rev-vdW-DF2": {"apart": {"CH2CHOH*": "C to 3 Ni; C to 1 Ni", "CH2COH*": "C to 2 Ni (×2); H to 1 Ni", "H*": "H to 3 Ni"}, "along_the_path": {"before": {"eV_against_the_top_on_the_structures_mesh": -0.23, "parting_C4–H5_Å": 1.15, "bonded": "C to 2 Ni (×2); H to 1 Ni"}, "top": {"eV_against_the_top_on_the_structures_mesh": 0.0, "parting_C4–H5_Å": 1.57, "bonded": "C to 2 Ni (×2); H to 1 Ni (×2)"}, "after": {"eV_against_the_top_on_the_structures_mesh": -0.59, "parting_C4–H5_Å": 2.67, "bonded": "C to 2 Ni (×2); H to 1 Ni; H to 3 Ni"}}, "at_the_top": {"bonds_to_the_slab_Å": {"C1–Ni(s)": [2.06, 2.18], "H3–Ni(s)": [1.83], "C4–Ni(s)": [1.89, 2.09], "H5–Ni(s)": [1.52]}, "own_bonds_Å": {"C1–H2": 1.1, "C1–H3": 1.13, "C1–C4": 1.44, "C4–O6": 1.36, "O6–H7": 0.98}, "bader_charge_e": -0.28, "bader_charges_e": {"C1": -0.22, "H2": 0.08, "H3": 0.04, "C4": 0.37, "H5": -0.04, "O6": -1.06, "H7": 0.55}, "work_function_eV": {"clean": 5.33, "with_it": 4.9}, "d_band_centre_of_the_bonded_atoms_when_clean_eV": -1.46, "moment_of_the_cell_μB": {"clean": 41.45, "with_it": 40.29}, "largest_move_of_a_slab_atom_Å": 0.14, "wavenumbers_cm-1": "819i 104 114 198 254 345 439 501 547 593 663 899 961 1034 1190 1305 1395 1802 2582 3021 3422", "structure_Å": "C1 0.00 0.00 1.79; H2 -0.80 0.00 2.55; H3 0.56 0.98 1.84; C4 0.83 -1.16 1.66; H5 2.30 -0.66 1.48; O6 0.78 -2.10 2.63; H7 1.24 -2.92 2.32; Ni(s) -0.60 -1.06 0.13; Ni(s) 0.58 1.13 0.02; Ni(s) 1.90 -1.13 0.09"}}, "notes": ["No barrier was sought between the gas and its adsorbed state."], "run_times": ["a search for a fragment's poses with the learned potential PET-MAD (71 atoms): 334 s on 16 vCPUs (AMD EPYC).", "a search for a step's saddles with the learned potential PET-MAD (71 atoms): 383 s on 16 vCPUs (Intel Xeon).", "rev-vdW-DF2 search for a saddle and its ends in our DFT code, with the learned potential PET-MAD choosing the steps (71 atoms): 1,488 s on 16 vCPUs (Intel Xeon).", "rev-vdW-DF2 relaxation of a slab in our DFT code (64 atoms): 78 s on 16 vCPUs (AMD EPYC).", "rev-vdW-DF2 single point on a slab in our DFT code, with a search for lower electronic states, 3 runs (64 to 71 atoms): 145 to 169 s each on 16 vCPUs (AMD EPYC, Intel Xeon).", "r²SCAN+rVV10 single point on a slab in our DFT code, with a search for lower electronic states, 2 runs (64 to 71 atoms): 412 to 550 s each on 16 vCPUs (AMD EPYC, Intel Xeon).", "optB88-vdW single point on a slab in our DFT code, with a search for lower electronic states, 2 runs (64 to 71 atoms): 158 to 441 s each on 16 vCPUs (AMD EPYC, Intel Xeon).", "RPBE single point on a slab in our DFT code, with a search for lower electronic states, 2 runs (64 to 71 atoms): 316 to 407 s each on 16 vCPUs (Intel Xeon).", "searches for saddles and their ends with a learned potential, and not DFT (71 atoms): 13 s on one shared H100.", "rev-vdW-DF2 force constants of an adsorbate by finite differences in our DFT code, 2 runs (71 atoms): 567 to 1,080 s each on 16 vCPUs (AMD EPYC, Intel Xeon)."]}